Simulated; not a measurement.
{"formula": "Ba4Ir2Ga3", "space_group": "C2/m", "property": "relaxed structure and formation energy", "method": {"name": "r²SCAN", "program": "our DFT code", "known_error": "On alloys and other crystals with few anions or none in our tests, it missed measured formation enthalpies by 0.05 eV per atom and volumes by 1.5% on average. Its competing phases and elements may have used any of our builds. Put on one zero, their energies agreed within 0.13 meV per atom in nine of ten, but about one magnetic run in fifty ended in another state."}, "notes": ["A learned potential took the relaxation's first steps, and DFT finished it. No distortion of lower symmetry was looked for, except any that an order of spins or orbitals brings, so the crystal may be unstable against one.", "The values with spin–orbit coupling rest on a further run, with no atom moved and the spins started along c. All the others leave it out. In our tests on six compounds, our DFT code and VASP differed by 0.01 eV per atom on average in the coupling's effect on the formation energy.", "The hull is built from a list of measured and predicted phases of these elements, in the same method. Most of those were relaxed by a learned potential and then loosely by DFT, which in a few left the potential's cell as it was.", "In our tests the cohesive energies of 22 transition metals missed by 0.4 eV per atom on average, and a compound carries its elements' errors in proportion.", "The states at the Fermi level are averaged over about 0.1 eV.", "A label such as Ba1 counts that element's sites, in the structure's order.", "The formation energy is relative to bcc Ba, fcc Ir and α-Ga.", "Our list of phases has no other structure of this formula, so none was compared."], "caution": "Some of these results are doubtful; see the notes after them.", "values": {"formation_energy_eV_per_atom": -0.448, "energy_above_hull_meV_per_atom": 55, "cohesive_energy_eV_per_atom": 3.88, "band_gap_eV": 0.0, "states_at_fermi_level_per_eV_per_atom": 0.52, "unenhanced_sommerfeld_coefficient_mJ_per_K2_per_mol_of_atoms": 1.23, "density_g_per_cm3": 7.17, "volume_Å3_per_atom": 29.42, "magnetic_order": "ferromagnetic", "kind_of_order_is_decided_in_this_method": false, "net_moment_μB_per_formula_unit": 0.6, "formation_energy_with_spin_orbit_eV_per_atom": -0.438, "band_gap_with_spin_orbit_eV": 0.0, "states_at_fermi_level_with_spin_orbit_per_eV_per_atom": 0.53, "dimensions_of_bonding": 3, "is_polar": false, "nearest_neighbours_Å": {"Ir–Ga": 2.55, "Ba–Ir": 3.08, "Ba–Ga": 3.26}, "neighbours": {"Ba1": "4 Ga (1 at 3.26, 2 at 3.61 and 1 at 3.62 Å), 3 Ir (2 at 3.34 and 1 at 3.91 Å) and 7 Ba at 3.77 to 4.12 Å", "Ba2": "2 Ir at 3.08 and 3.73 Å, 6 Ga (4 at 3.50 and 2 at 3.68 Å) and 6 Ba at 3.54 to 4.12 Å", "Ir": "4 Ga (2 at 2.55 and 2 at 2.56 Å), 1 Ir at 3.05 Å and 5 Ba at 3.08 to 3.91 Å", "Ga1": "4 Ir at 2.56 Å, 2 Ga at 2.87 Å and 6 Ba (2 at 3.62 and 4 at 3.68 Å)", "Ga2": "2 Ir at 2.55 Å (107° apart), 1 Ga at 2.87 Å and 7 Ba (1 at 3.26, 4 at 3.50 and 2 at 3.61 Å)"}, "lowest_mixture_of_other_formulas": [{"formula": "Ba2IrGa", "space_group": "R3m", "share_of_atoms": 0.55, "formation_energy_eV_per_atom": -0.464, "structure_is_from": "OQMD"}, {"formula": "Ba8Ga7", "space_group": "P2_13", "share_of_atoms": 0.238, "formation_energy_eV_per_atom": -0.468, "structure_is_from": "the Materials Project"}, {"formula": "BaIr2Ga2", "space_group": "Fddd", "share_of_atoms": 0.212, "formation_energy_eV_per_atom": -0.648, "structure_is_from": "OQMD"}], "energy_above_that_mixture_meV_per_atom": 55}, "structure": {"cell": {"a": 17.213, "b": 4.103, "c": 8.025, "beta": 110.91}, "sites": [["Ba", "4i", 0.2252, 0, 0.1832], ["Ba", "4i", 0.4208, 0, 0.5927], ["Ir", "4i", 0.4256, 0, 0.0611], ["Ga", "2a", 0, 0, 0], ["Ga", "4i", 0.0956, 0, 0.7713]], "relaxed_in": "r²SCAN", "before_relaxation": {"source": "a calculated one from the Alexandria database", "space_group": "C2/m", "cell": {"a": 17.509, "b": 4.124, "c": 8.081, "beta": 110.61}, "sites": [["Ba", "4i", 0.2247, 0, 0.1835], ["Ba", "4i", 0.4218, 0, 0.5968], ["Ir", "4i", 0.4227, 0, 0.057], ["Ga", "2a", 0, 0, 0], ["Ga", "4i", 0.0963, 0, 0.7711]]}}, "notes_on_the_results": {"notes": ["The magnetic order is undecided, since no order with opposed spins was tried. DFT often gives a metal weak moments that the real one lacks, so this one's may not be real."]}, "run_times": {"relaxation_and_ground_state": ["The learned potential PET-MAD, first guess at the structure, which DFT may not use (9 atoms): 12 s on 4 vCPUs (Intel Xeon).", "Our DFT code, r²SCAN single point, 2 runs (9 atoms): 21 s (135 k-points, light settings) and 30 s (36 k-points, spin-polarised) on 4 vCPUs (Intel Xeon).", "Our DFT code, r²SCAN single point, 4 runs (9 atoms): from 7 s (135 k-points, spin-polarised, light settings) to 45 s (405 k-points, spin-polarised) on 16 vCPUs, summing to 86 s.", "Our DFT code, r²SCAN relaxation, 2 runs (9 atoms, 160 k-points, 5 steps): 9 s and 30 s (spin-polarised) on 16 vCPUs.", "Our DFT code, r²SCAN single point with band energies (9 atoms, 405 k-points, bands at 214 k-points, spin-polarised): 39 s on 16 vCPUs (AMD EPYC).", "Our DFT code, r²SCAN single point with density of states (9 atoms, 80 k-points, 640-point k-mesh for the density of states, spin-polarised): 28 s on 16 vCPUs (Intel Xeon).", "Our DFT code, r²SCAN+SOC single point with density of states (9 atoms, 80 k-points, 640-point k-mesh for the density of states): 57 s on 16 vCPUs (AMD EPYC).", "Together these used 71 vCPU-minutes."]}}